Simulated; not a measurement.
{"title": "Li dissolved in Os", "series": ["Guests in Os, on the host's site", "Li in elemental metals, on the host's site"], "method": "Plane-wave PAW DFT in our DFT code, in a neutral periodic cell of the ideal crystal, of fixed size, at 0 K, with no zero-point energy or spin–orbit coupling. The learned potential PET-OMat-S 1.0 proposed starting structures, and gives none of the values. r²SCAN relaxed them with quicker settings: a 3×3×2 k-mesh, a smearing of 0.2 eV, coarser grids, larger cores for a host's late metals, and plane waves that fade out around 390 eV. r²SCAN's energies are single points at those structures, on a 6×6×5 mesh (interpolated from a coarser one) with that cutoff at 570 eV and a search for lower electronic and magnetic states, and are extrapolated from a smearing of 0.1 eV to none. PBEsol, RPBE and optB86b-vdW gave single points on the coarse mesh, with spin only where r²SCAN has moments and with those structures stretched to each one's own lattice, and take r²SCAN's correction for the mesh.", "definitions": "A solution energy is that of putting one guest atom in the crystal, and is positive where that costs energy. The guest comes from body-centred cubic Li. A removed host atom joins the host. A relaxation volume is by how much the defect would swell the crystal at a fixed shape (which the bulk modulus also assumes), from the cell's pressure. The strain energy is roughly what that swelling would take off the solution energy, and hasn't been taken off. A route's highest saddle includes the making of any vacancy, and so is its activation energy in equilibrium, along its easiest direction. Routes and sites that aren't listed aren't compared, and may be lower.", "known_errors": "These solution energies haven't been checked against measurements. In metals, solutes' activation energies by vacancies were on average 6% off the measured ones, and their differences 74%. That misses our mark for the differences. In tests, a final mesh 1.6 times as dense moved 9 solution energies by 0.03 eV on average (0.9% of their size, and 0.06 eV at most). Cells of twice the size moved 15 solution energies by 0.05 eV on average (1.4% of their size, and 0.19 eV at most). VASP in our DFT code's place moved 9 solution energies by 0.01 eV on average (0.3% of their size, and 0.03 eV at most).", "host": {"name": "Os", "structure": "hexagonal close-packed", "space_group": "P6_3/mmc (194)", "r²SCAN lattice constants, Å": [2.738, 2.738, 4.318], "r²SCAN bulk modulus, GPa": 427, "supercell": "96 sites, at least 10.95 Å from their images"}, "sites": {"on the Os site": {"solution energy, eV": {"r²SCAN": 1.28, "PBEsol": 1.4, "RPBE": 1.22, "optB86b-vdW": 1.28}, "agreement": "r²SCAN, PBEsol, RPBE and optB86b-vdW put it from 1.22 to 1.40 eV, a spread of 14% of r²SCAN's value.", "in r²SCAN": {"guest's nearest atoms' distances, Å": {"Os": [2.69, 2.69, 2.69, 2.69, 2.69, 2.69, 2.75, 2.75, 2.75, 2.75, 2.75, 2.75]}, "guest's Bader charge, e": 0.84, "guest's Bader volume, Å³": 2.7, "guest's moment, μB": 0.0, "relaxation volume, Å³": -1.6, "those distances in the perfect crystal, Å": {"Os": [2.68, 2.68, 2.68, 2.68, 2.68, 2.68, 2.74, 2.74, 2.74, 2.74, 2.74, 2.74]}, "guest's distance from the site, Å": 0.0, "largest move of a host atom, Å": 0.02, "strain energy of the fixed cell, eV": 0.0, "atoms around the guest (x y z from it, Å)": "Os 1.36 -0.79 2.18; Os 0.00 1.57 2.18; Os 1.36 -0.79 -2.18; Os -1.36 -0.79 -2.18; Os 0.00 1.57 -2.18; Os -1.36 -0.79 2.18; Os 1.37 2.38 0.00; Os 2.75 0.00 0.00; Os 1.37 -2.38 0.00; Os -1.37 2.38 0.00; Os -1.37 -2.38 0.00; Os -2.75 0.00 0.00"}}}, "compared": {"each route's highest saddle over the guest on its lowest site, eV": {"by vacancies": {"r²SCAN": 5.84, "PBEsol": 6.07, "RPBE": 5.5, "optB86b-vdW": 5.76}}}, "run_times": ["r²SCAN relaxation of the perfect supercell, in our DFT code (96 atoms): 90 s on 16 vCPUs (AMD EPYC).", "r²SCAN single points at the full cutoff, on the fine mesh with a search for lower electronic states, and on the coarse mesh, in our DFT code (96 atoms): 1,762 s on 16 vCPUs (AMD EPYC).", "single points in PBEsol, RPBE, optB86b-vdW, in our DFT code (96 atoms): 238 s on 8 vCPUs (AMD EPYC).", "relaxations of a reference crystal or molecule in each functional, in our DFT code, 4 runs (2 atoms): 10 to 21 s each on 8 vCPUs (AMD EPYC).", "a search for single sites' forms with the learned potential PET-OMat-S 1.0, which only proposes structures (96 atoms): 48 s on 4 vCPUs (AMD EPYC).", "r²SCAN relaxations of one site, in our DFT code (96 atoms): 319 s on 8 vCPUs (Intel Xeon Platinum 8259CL).", "r²SCAN single points at the full cutoff, on the fine mesh with a search for lower electronic states, and on the coarse mesh, in our DFT code (96 atoms): 41 s on one H100.", "single points in PBEsol, RPBE, optB86b-vdW, in our DFT code (96 atoms): 23 s on one H100."]}